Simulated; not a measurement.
{"formula": "Ca2Pd6Ge", "space_group": "C2/m", "property": "surface energy and work function", "of": {"face": "(1 0 0)", "termination": "CaPd2, with Pd at 0.19 Å beneath it as cut"}, "method": {"name": "r²SCAN on a slab", "program": "dft", "known_error": "In our r²SCAN tests, work functions were 0.2 eV too low on average and up to 0.7 (37 faces of 16 crystals), and five elements' mean surface energies within 21% of measurement; compounds' are untested."}, "notes": ["The surface stress is rough: in our test on one face of a metal, it went from 0.8 to 1.9 N/m with the mesh and the thickness.", "The cut breaks 17.5 Ca–Pd (2.95 to 3.18 Å), 17.5 Pd–Pd (2.75 to 2.77 Å) and 5.8 Ca–Ge (3.39 Å) bonds per nm², for the two new faces together.", "The slab is bare and stoichiometric. A learned potential (PET-OMat) chose its cut and starting positions, from which r²SCAN relaxed it. A reconstruction may have been missed, and no other thickness was tried."], "structure": {"cell": {"a": 9.801, "b": 5.653, "c": 6.058, "beta": 105.15}, "sites": [["Ca", "4i", 0.3588, 0, 0.1614], ["Pd", "4i", 0.1181, 0, 0.692], ["Pd", "8j", 0.1365, 0.2569, 0.3105], ["Ge", "2a", 0, 0, 0]], "relaxed_in": "r²SCAN", "starting_structure": "a calculated one from the Alexandria database", "slab": {"atoms": 27, "thickness_A": 14.2, "surface_cell": {"a": 5.65, "b": 6.06, "gamma": 90.0}}}, "values": {"surface_energy_J_per_m2": 1.23, "work_function_eV": 3.85, "tensile_surface_stress_averaged_over_directions_N_per_m": 1.1, "outer_atoms_move_out_from_slab_middle_A": {"Pd": -0.04, "Ca": 0.03}}, "ground_state": {"method": "r²SCAN", "program": "dft", "energy_above_hull_meV_per_atom": 34, "magnetic_order": "none"}, "notes_on_the_results": {"notes": ["The remaining notes are on the crystal's structure and ground state.", "The crystal lies 34 meV per atom above another structure of this formula, one built by analogy with a form of Ca₂Pd₆Si, in space group R-3m."]}, "run_times": {"this_property": ["The learned potential PET-OMat, first guess at the structure, which DFT may not use (9 atoms): 12 s on 4 vCPUs (AMD EPYC).", "The learned potential PET-OMat, screening and relaxations of candidate slabs, 3 runs (at most 112 atoms): from 37 s (1 face) to 2.4 min (14 faces) on 16 vCPUs, summing to 3.9 min.", "r²SCAN relaxation in a fixed cell, 3 runs (27 atoms, cell with vacuum, 4 steps): from 38 s to 77 s (both of those: 42 k-points) on 16 vCPUs (Intel Xeon), summing to 2.8 min.", "r²SCAN single point, 6 runs: from 30 s (9 atoms, 1,200 k-points) to 1.7 min (27 atoms, 90 k-points, cell with vacuum) on 16 vCPUs (Intel Xeon), summing to 5.8 min.", "Together these used 3.3 vCPU-hours.", "These runs were for 3 cuts of its faces together."]}}